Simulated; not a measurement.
{"formula": "Ti6IrN4", "space_group": "Cmcm", "property": "relaxed structure and formation energy", "method": {"name": "r²SCAN", "program": "dft", "known_error": "On compounds other than oxides and halides in our tests, it missed measured formation enthalpies by 0.06 eV per atom and volumes by 1.6% on average. Its competing phases and elements may have used any of our builds. Put on one zero, their energies agreed within 0.13 meV per atom in nine of ten, but about one magnetic run in fifty ended in another state."}, "notes": ["A learned potential took the relaxation's first steps, and DFT finished it. No distortion of lower symmetry was looked for, except any that an order of spins or orbitals brings, so the crystal may be unstable against one.", "The values with spin–orbit coupling rest on a further run, with no atom moved. All the others leave it out.", "The hull is built from a list of measured and predicted phases of these elements, in the same method. Most of those were relaxed by a learned potential and then loosely by DFT, which in a few left the potential's cell as it was.", "In our tests the cohesive energies of 22 transition metals missed by 0.4 eV per atom on average, and a compound carries its elements' errors in proportion.", "The states at the Fermi level are averaged over about 0.1 eV.", "A label such as Ti1 counts that element's sites, in the structure's order.", "The formation energy is relative to ω-Ti (lower in r²SCAN than its usual form), fcc Ir and N₂ molecules.", "Our list of phases has no other structure of this formula, so none was compared."], "values": {"formation_energy_eV_per_atom": -1.641, "energy_above_hull_meV_per_atom": 29, "cohesive_energy_eV_per_atom": 6.59, "band_gap_eV": 0.0, "states_at_fermi_level_per_eV_per_atom": 0.49, "unenhanced_sommerfeld_coefficient_mJ_per_K2_per_mol_of_atoms": 1.17, "density_g_per_cm3": 7.15, "volume_Å3_per_atom": 11.3, "magnetic_order": "none", "formation_energy_with_spin_orbit_eV_per_atom": -1.641, "band_gap_with_spin_orbit_eV": 0.0, "states_at_fermi_level_with_spin_orbit_per_eV_per_atom": 0.5, "dimensions_of_bonding": 3, "is_polar": false, "nearest_neighbours_Å": {"Ti–N": 2.03, "Ti–Ir": 2.49}, "neighbours": {"Ti1": "6 N (2 at 2.14 and 4 at 2.16 Å) and 12 Ti at 2.84 to 3.13 Å [TiN₆ octahedron]", "Ti2": "2 N at 2.15 Å (153° apart), 3 Ir (2 at 2.49 and 1 at 3.16 Å) and 10 Ti (4 at 2.89, 2 at 3.01 and 4 at 3.24 Å)", "Ti3": "5 N (1 at 2.08, 2 at 2.11 and 2 at 2.18 Å), 12 Ti at 2.91 to 3.24 Å and 1 Ir at 2.98 Å", "Ti4": "3 N (1 at 2.03 and 2 at 2.08 Å), 2 Ir at 2.58 Å and 10 Ti at 2.84 to 3.27 Å", "Ir": "9 Ti (6 at 2.49 to 2.58 and 3 at 2.98 to 3.16 Å) and 2 Ir at 3.01 Å", "N1 and N2": "6 Ti at 2.03 to 2.18 Å"}, "lowest_mixture_of_other_formulas": [{"formula": "Ti6N5", "space_group": "C2/m", "share_of_atoms": 0.75, "formation_energy_eV_per_atom": -1.854, "structure_is_from": "Alexandria"}, {"formula": "TiIr", "space_group": "Cmmm", "share_of_atoms": 0.136, "formation_energy_eV_per_atom": -0.957, "structure_is_from": "OQMD"}, {"formula": "Ti3IrN", "space_group": "Imma", "share_of_atoms": 0.114, "formation_energy_eV_per_atom": -1.31, "structure_is_from": "Alexandria"}], "energy_above_that_mixture_meV_per_atom": 29}, "structure": {"cell": {"a": 3.01, "b": 10.301, "c": 16.036}, "sites": [["Ti", "4a", 0, 0, 0], ["Ti", "4c", 0, 0.1411, 0.25], ["Ti", "8f", 0, 0.2778, 0.5787], ["Ti", "8f", 0, 0.4613, 0.1481], ["Ir", "4c", 0, 0.834, 0.25], ["N", "8f", 0, 0.093, 0.1195], ["N", "8f", 0, 0.3623, 0.039]], "relaxed_in": "r²SCAN", "before_relaxation": {"source": "a calculated one from the Alexandria database", "space_group": "Cmcm", "cell": {"a": 3.02, "b": 10.365, "c": 16.126}, "sites": [["Ti", "4a", 0, 0, 0], ["Ti", "4c", 0, 0.141, 0.25], ["Ti", "8f", 0, 0.2788, 0.5785], ["Ti", "8f", 0, 0.461, 0.1468], ["Ir", "4c", 0, 0.8348, 0.25], ["N", "8f", 0, 0.093, 0.1201], ["N", "8f", 0, 0.3615, 0.039]]}}, "notes_on_the_results": {"notes": ["Through its 2 to 6 N, each Ti shares edges with 0 to 12 Ti, and corners with 6 to 10 Ti (Ti–N–Ti 86 to 180°). That count leaves out Ir.", "No lower state came from starting with parallel or opposed spins."]}, "run_times": {"relaxation_and_ground_state": ["The learned potential PET-MAD, first guess at the structure, which DFT may not use (22 atoms): 10 s on 4 vCPUs (AMD EPYC).", "r²SCAN single point, 2 runs (22 atoms): 32 s (160 k-points, light settings) and 34 s (40 k-points, spin-polarised) on 4 vCPUs (Intel Xeon).", "r²SCAN single point, 10 runs: from 13 s (22 atoms, 160 k-points, spin-polarised, light settings) to 34 s (44 atoms, 80 k-points, spin-polarised, light settings) on 16 vCPUs (AMD EPYC), summing to 3.5 min.", "r²SCAN relaxation (22 atoms, 160 k-points, 6 steps): 23 s on 16 vCPUs (AMD EPYC).", "r²SCAN single point with band energies (22 atoms, 216 k-points, bands at 188 k-points): 37 s on 16 vCPUs (AMD EPYC).", "r²SCAN single point with density of states (22 atoms, 90 k-points, 720-point k-mesh for the density of states): 14 s on 16 vCPUs (AMD EPYC).", "r²SCAN+SOC single point with density of states (22 atoms, 90 k-points, 720-point k-mesh for the density of states): 58 s on 16 vCPUs (AMD EPYC).", "Together these used 96 vCPU-minutes."]}}